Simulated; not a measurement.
{"formula": "Sc3Cu4Si4", "space_group": "Immm", "property": "surface energy and work function", "of": {"face": "(1 0 0)", "termination": "Sc3Cu4Si4, with Sc3Cu4Si4 at 1.97 Å beneath it as cut"}, "method": {"name": "r²SCAN on a slab", "program": "dft", "known_error": "In our r²SCAN tests, work functions were 0.2 eV too low on average and up to 0.7 (37 faces of 16 crystals), and five elements' mean surface energies within 21% of measurement; compounds' are untested."}, "notes": ["The surface stress is rough: in our test on one face of a metal, it went from 0.8 to 1.9 N/m with the mesh and the thickness.", "The cut breaks 19.2 Sc–Cu (2.84 to 3.23 Å), 19.2 Sc–Si (2.81 to 2.84 Å), 9.6 Cu–Si (2.40 Å) and 4.8 Cu–Cu (2.92 Å) bonds per nm², for the two new faces together.", "The slab is bare and stoichiometric. A learned potential (PET-OMat) chose its cut and starting positions, from which r²SCAN relaxed it. A reconstruction may have been missed, and no other thickness was tried."], "values": {"surface_energy_J_per_m2": 1.97, "work_function_eV": 4.33, "tensile_surface_stress_averaged_over_directions_N_per_m": 1.4, "outer_atoms_move_out_from_slab_middle_A": {"Si": 0.09, "Cu": -0.13, "Sc": -0.08}}, "structure": {"cell": {"a": 3.941, "b": 6.388, "c": 13.025}, "sites": [["Sc", "2a", 0, 0, 0], ["Sc", "4j", 0.5, 0, 0.3735], ["Cu", "8l", 0, 0.3059, 0.3283], ["Si", "4h", 0, 0.1871, 0.5], ["Si", "4i", 0, 0, 0.2167]], "relaxed_in": "r²SCAN", "starting_structure": "a calculated one from the Materials Project", "slab": {"atoms": 66, "thickness_A": 11.8, "surface_cell": {"a": 6.39, "b": 13.03, "gamma": 90.0}}}, "ground_state": {"method": "r²SCAN", "program": "dft", "energy_above_hull_meV_per_atom": 0, "magnetic_order": "none"}, "run_times": {"this_property": ["The learned potential PET-OMat, first guess at the structure, which DFT may not use (11 atoms): 8 s on 4 vCPUs (AMD EPYC).", "The learned potential PET-OMat, screening and relaxations of candidate slabs, 3 runs (at most 112 atoms): from 40 s (1 face) to 3.3 min (13 faces) on 16 vCPUs, summing to 4.7 min.", "r²SCAN relaxation in a fixed cell, 4 runs (cell with vacuum, 5 steps): from 44 s (44 atoms, 25 k-points) to 93 s (55 atoms, 20 k-points) on 16 vCPUs (AMD EPYC), summing to 4.7 min.", "r²SCAN single point, 8 runs: from 35 s (22 atoms, 126 k-points, cell with vacuum) to 1.8 min (55 atoms, 48 k-points, cell with vacuum) on 16 vCPUs (AMD EPYC), summing to 8.9 min.", "Together these used 4.9 vCPU-hours.", "These runs were for 4 cuts of its faces together."]}}